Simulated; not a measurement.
{"formula": "BaNiAl", "space_group": "P2_13", "property": "electric field gradients and quadrupole couplings", "method": {"name": "r²SCAN", "program": "our DFT code", "known_error": "In our tests on 74 crystals, 83 quadrupole couplings of various elements lay typically 10% from the measured ones, and within 25% four times in five, though small ones can be far off."}, "notes": ["The gradients are for atoms at rest. Vzz is the tensor's principal value of largest size. A coupling is the size of eQVzz/h, for the isotope's tabulated quadrupole moment Q (Stone, IAEA, INDC(NDS)-0833, 2021).", "The gradient at Ni is less sure than the known error says. In our repeats of gradients over 0.3 × 10²¹ V/m² that passed our other checks, our DFT code's and VASP's sizes differed by over a quarter at 17 of 48 sites of Ni and 12 of 44 of Ir, against 4% of all others."], "caution": "Some of these results are doubtful; see the notes after them.", "values": {"sites": {"Ba": {"Vzz_1e21_V_per_m2": -1.72, "asymmetry": 0.0, "isotope": "137Ba", "quadrupole_coupling_size_MHz": 9.79, "highest_NQR_line_MHz": 4.9}, "Ni": {"Vzz_1e21_V_per_m2": 4.0, "asymmetry": 0.0, "isotope": "61Ni", "quadrupole_coupling_size_MHz": 15.7, "highest_NQR_line_MHz": 7.84}, "Al": {"Vzz_1e21_V_per_m2": 3.4, "asymmetry": 0.0, "Vzz_axis": "along ⟨111⟩", "isotope": "27Al", "quadrupole_coupling_size_MHz": 12.1, "highest_NQR_line_MHz": 3.62}}}, "structure": {"cell": {"a": 6.729}, "sites": [["Ba", "4a", 0.3395, 0.3395, 0.3395], ["Ni", "4a", 0.092, 0.092, 0.092], ["Al", "4a", 0.6472, 0.6472, 0.6472]], "relaxed_in": "r²SCAN", "starting_structure": "a guess, made by putting other elements into a structure that a learned potential had relaxed, and scaling its cell"}, "ground_state": {"method": "r²SCAN", "program": "our DFT code", "energy_above_hull_meV_per_atom": 233, "magnetic_order": "none"}, "notes_on_the_results": {"notes": ["Among the atoms of Al, Vzz lies along 4 different directions.", "By Löwdin's projections, Al's p orbital along the axis of Vzz holds 0.67 electrons, and the two across it 0.79 each on average. These counts move charge from anions to cations, so they compare only between sites with like neighbours, and to about 0.03 electron. In our tests an imbalance of under 0.2 electron followed the gradient poorly.", "At Ba and Ni, a coarser mesh of k-points may change the gradient by up to a quarter, or by 0.04 × 10²¹ V/m² where it is small."]}, "run_times": {"this_property": ["Our DFT code, r²SCAN single point with electric field gradients (12 atoms, 686 k-points): 14 s on 16 vCPUs (AMD EPYC).", "Our DFT code, r²SCAN single point with electric field gradients (12 atoms, 432 k-points): 26 s on 4 vCPUs (AMD EPYC).", "Our DFT code, r²SCAN single point (12 atoms, 432 k-points): 40 s on 4 vCPUs (AMD EPYC).", "Together these used 8.1 vCPU-minutes."]}}